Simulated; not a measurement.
{"formula": "TlGdOSe", "space_group": "P4/nmm", "property": "relaxed structure and formation energy", "method": {"name": "r²SCAN+rVV10", "program": "dft", "known_error": "On layered crystals in our tests, it missed measured formation enthalpies by 0.08 eV per atom and volumes by 1.9% on average. Its competing phases and elements may have used any of our builds. Put on one zero, their energies agreed within 0.13 meV per atom in nine of ten, but about one magnetic run in fifty ended in another state."}, "notes": ["The hull is built from a list of measured and predicted phases of these elements, in the same method. Most of those were relaxed by a learned potential and then loosely by DFT, which in a few left the potential's cell as it was.", "Without spin–orbit coupling, which lowers free atoms of Tl, Pb, Bi and Po, the cohesive energy is too high.", "Our list of phases has no other structure of this formula, so none was compared.", "Without spin–orbit coupling, a narrow gap in r²SCAN+rVV10 of a compound of Sb, Te, Hg or Tl can be too wide as well as too narrow.", "r²SCAN+rVV10 can choose the wrong magnetic order, or give one to a crystal that really has none."], "structure": {"origin_choice": 2, "cell": {"a": 3.841, "c": 12.041}, "sites": [["Tl", "2c", 0.25, 0.25, 0.3902], ["Gd", "2c", 0.25, 0.25, 0.097], ["O", "2a", 0.75, 0.25, 0], ["Se", "2c", 0.25, 0.25, 0.751]], "relaxed_in": "r²SCAN+rVV10", "before_relaxation": {"source": "a calculated one from the Open Quantum Materials Database", "space_group": "C2", "cell": {"a": 5.469, "b": 5.468, "c": 12.175, "beta": 92.12}, "sites": [["Tl", "4c", 0.2469, 0, 0.6119], ["Gd", "4c", 0.2416, 0.9695, 0.9049], ["O", "2a", 0, 0.2196, 0], ["O", "2a", 0, 0.7196, 0], ["Se", "4c", 0.2415, 0.476, 0.7528]]}}, "values": {"formation_energy_eV_per_atom": -2.234, "energy_above_hull_meV_per_atom": 41, "cohesive_energy_eV_per_atom": 5.28, "band_gap_eV": 1.06, "gap_is_direct": false, "least_direct_gap_eV": 1.41, "density_g_per_cm3": 8.54, "volume_Å3_per_atom": 22.21, "magnetic_order": "antiferromagnetic", "kind_of_order_is_decided_in_this_method": true, "net_moment_μB_per_formula_unit": 0.0, "dimensions_of_bonding": 2, "is_polar": false, "nearest_neighbours_Å": {"Gd–O": 2.25, "Tl–Se": 3.2}, "neighbours": {"Tl": "4 Se at 3.20 Å, 1 Gd at 3.53 Å and 8 Tl (4 at 3.79 and 4 at 3.84 Å)", "Gd": "4 O at 2.25 Å, 4 Se at 3.28 Å and 1 Tl at 3.53 Å [GdO₄Se₄ square antiprism]", "O": "4 Gd at 2.25 Å", "Se": "4 Tl at 3.20 Å and 4 Gd at 3.28 Å"}, "shortest_distances_of_other_pairs_Å": {"Gd–Gd": 3.58}, "lowest_mixture_of_other_formulas": [{"formula": "Gd2O2Se", "space_group": "P-3m1", "share_of_atoms": 0.625, "formation_energy_eV_per_atom": -3.386, "structure_is_from": "the Materials Project"}, {"formula": "Tl2Se", "space_group": "P3", "share_of_atoms": 0.375, "formation_energy_eV_per_atom": -0.424, "structure_is_by_analogy": true}], "energy_above_that_mixture_meV_per_atom": 41}, "notes_on_the_results": {"notes": ["DFT reaches this structure both by itself and after a learned potential has taken the relaxation's first steps. No distortion of lower symmetry was looked for, except any that an order of spins or orbitals brings, so the crystal may be unstable against one.", "The crystal's relaxation began in space group C2 with 8 atoms in the primitive cell, and ended within 0.03 Å of the higher symmetry of space group P4/nmm.", "Through its 4 Se, Tl shares a face with 1 Gd, edges with 4 Tl and 4 Gd, and corners with 4 Tl (Tl–Se–Tl 116°) and 4 Gd. Through its 4 O and 4 Se, Gd shares faces with 1 Tl and 4 Gd, edges with 4 Tl and 4 Gd, and corners with 4 Tl and 4 Gd.", "The strongest bonds, judged by their lengths, form layers, and the shortest contact between those is Tl–Tl at 3.79 Å.", "The formation energy is relative to hcp Tl, ferromagnetic hcp Gd, O₂ molecules and trigonal Se.", "The band gap is indirect, from a point near k = (0.08, 0.08, 0) to a point near k = (0.4, 0.4, 0). The least direct gap lies at Γ. The calculation leaves out spin–orbit coupling, which may narrow its gap. In our tests on 202 insulators with thallium, it took 0.15 eV off the gap in the median, and up to 1.0. Here k is in the reciprocal axes of the conventional cell.", "Its bands and formation energy have no values with spin–orbit coupling, since the further runs for that didn't find the crystal's gap again, even without the coupling. In r²SCAN+rVV10 their gaps are 0.80 eV with it and 1.02 eV without it, on their own k-mesh."]}, "run_times": {"relaxation_and_ground_state": ["The learned potential PET-OMat, first guess at the structure, which DFT may not use (8 atoms): 11 s on 4 vCPUs (AMD EPYC).", "r²SCAN+rVV10 single point, 5 runs (8 atoms, spin-polarised): from 25 s (64 k-points, light settings) to 37 s (50 k-points) on 4 vCPUs (Intel Xeon), summing to 2.7 min.", "r²SCAN+rVV10 single point, 6 runs (spin-polarised): from 5 s (16 atoms, 32 k-points, light settings) to 30 s (8 atoms, 256 k-points) on 16 vCPUs, summing to 1.7 min.", "r²SCAN+rVV10 relaxation, 7 runs (8 atoms, spin-polarised): from 15 s (32 k-points, 4 steps) to 73 s (196 k-points, 6 steps) on 16 vCPUs, summing to 3.7 min.", "r²SCAN+rVV10 single point with band energies, 2 runs (8 atoms, 196 k-points, spin-polarised): 25 s (bands at 151 k-points) and 42 s (bands at 67 k-points) on 16 vCPUs (Intel Xeon).", "r²SCAN+rVV10 single point with band energies (8 atoms, 32 k-points, bands at 16 k-points, spin-polarised): 42 s on 4 vCPUs (Intel Xeon).", "r²SCAN+rVV10+SOC single point with band energies, 2 runs (8 atoms, 32 k-points): 22 s (with a search for the band edges over many further k-points) and 27 s (bands at 16 k-points) on 16 vCPUs (Intel Xeon).", "Together these used 2.2 vCPU-hours."]}}